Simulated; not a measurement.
{"formula": "C2H8N2O3Pt", "space_group": "P2_12_12_1", "property": "relaxed structure and formation energy", "method": {"name": "r²SCAN+rVV10", "program": "dft", "known_error": "On molecular and organic crystals with hydrogen in our tests, none with a Hubbard U, it put 14 formation energies 0.1 eV per atom below their measured enthalpies, and made volumes 5% too small, on average. Its competing phases and elements may have used any of our builds. Put on one zero, their energies agreed within 0.13 meV per atom in nine of ten, but about one magnetic run in fifty ended in another state."}, "notes": ["The values with spin–orbit coupling rest on a further run, with no atom moved. All the others leave it out.", "The hull is built from a list of measured and predicted phases of these elements, in the same method. Most of those were relaxed by a learned potential and then loosely by DFT, which in a few left the potential's cell as it was.", "In our tests the cohesive energies of 22 transition metals missed by 0.4 eV per atom on average, and a compound carries its elements' errors in proportion.", "The formation energy leaves out zero-point energy, which matters with so much hydrogen, and in our tests those of compounds rich in N–H bonds lay 0.06 to 0.19 eV per atom below their measured enthalpies.", "The cohesive energy is relative to free atoms, and not to free molecules.", "An organic compound can lie far above the hull and still keep, since its bonds change only over high barriers.", "The groups are judged by their atoms' distances, and leave out bonds to metals.", "A label such as N1 counts that element's sites, in the structure's order.", "The formation energy is relative to N₂ molecules, H₂ molecules, fcc Pt, graphite and O₂ molecules.", "Our list of phases has no other structure of this formula, so none was compared.", "In a crystal of molecules, the gap in r²SCAN+rVV10 was typically 35 to 45% narrower than by G₀W₀ in our tests.", "With spin–orbit coupling a gap in r²SCAN+rVV10 is usually too narrow, so it needn't be nearer the real one than the gap without."], "values": {"formation_energy_eV_per_atom": -0.571, "energy_above_hull_meV_per_atom": 135, "cohesive_energy_eV_per_atom": 4.22, "band_gap_eV": 3.62, "gap_is_direct": false, "least_direct_gap_eV": 3.71, "density_g_per_cm3": 3.66, "volume_Å3_per_atom": 8.59, "magnetic_order": "none", "formation_energy_with_spin_orbit_eV_per_atom": -0.567, "band_gap_with_spin_orbit_eV": 3.48, "least_direct_gap_with_spin_orbit_eV": 3.58, "covalent_groups_of_non_metals_per_formula_unit": {"NH3": 2, "C2H2O3": 1}, "dimensions_of_bonding": 0, "is_polar": false, "nearest_neighbours_Å": {"N–H": 1.02, "H–C": 1.1, "C–O": 1.24, "Pt–O": 2.02}, "neighbours": {"N1 and N2": "3 H at 1.02 to 1.03 Å and 1 Pt at 2.03 to 2.04 Å", "H1, H2 and H3": "1 N at 1.02 to 1.03 Å, facing 1 O at 1.81 to 1.88 Å (N–H···O 164 to 172°)", "H4 and H5": "1 N at 1.02 Å, facing 1 O at 2.00 to 2.24 Å (N–H···O 124 to 166°)", "H6 and H8": "1 C at 1.10 Å", "H7": "1 N at 1.02 Å, facing 1 O at 2.27 Å (N–H···O 125°)", "Pt": "2 O at 2.02 and 2.03 Å and 2 N at 2.03 and 2.04 Å [PtO₂N₂ square, angles 83 to 96°]", "C1": "2 O at 1.24 and 1.29 Å (122° apart) and 1 C at 1.51 Å", "C2": "2 H at 1.10 Å (106° apart), 1 O at 1.41 Å and 1 C at 1.51 Å (O–C–C 114°)", "O1": "1 C at 1.24 Å", "O2 and O3": "1 C at 1.29 to 1.41 Å and 1 Pt at 2.02 to 2.03 Å (C–O–Pt 110 to 113°)"}, "lowest_mixture_of_other_formulas": [{"formula": "(NH4)2CO3·H2O", "space_group": "Pnma", "share_of_atoms": 0.531, "formation_energy_eV_per_atom": -0.855, "structure_is_from": "OQMD"}, {"formula": "NH4CH2O2N", "space_group": "Ibam", "share_of_atoms": 0.344, "formation_energy_eV_per_atom": -0.731, "structure_is_from": "the Materials Project"}, {"formula": "C", "share_of_atoms": 0.062}, {"formula": "Pt", "share_of_atoms": 0.062}], "energy_above_that_mixture_meV_per_atom": 135}, "measured": ["Measured at 298 K: a = 5.629 Å, b = 7.285 Å and c = 14.111 Å (Wang et al., Acta Crystallographica E, 2009; COD 2224413). The relaxed volume is 5.0% smaller. In the measured cell, the relaxed fractional coordinates put every atom but H within 0.09 Å of its measured place, and every H within 0.34 Å. A measured place of H is often rough, above all where it was found with X-rays, which hardly see H and put it too near the atom that it is bonded to.", "Measured: volume 9.04 Å³/atom (298 K, diffraction)."], "structure": {"cell": {"a": 5.545, "b": 7.076, "c": 14.011}, "sites": [["N", "4a", 0.0383, 0.0304, 0.1789], ["N", "4a", 0.0677, 0.8482, 0.789], ["H", "4a", 0.0808, 0.1634, 0.1535], ["H", "4a", 0.0696, 0.4422, 0.6954], ["H", "4a", 0.0405, 0.729, 0.8292], ["H", "4a", 0.0541, 0.8103, 0.719], ["H", "4a", 0.1376, 0.5026, 0.3384], ["H", "4a", 0.1112, 0.4483, 0.5323], ["H", "4a", 0.1455, 0.9368, 0.1433], ["H", "4a", 0.1811, 0.6864, 0.5082], ["Pt", "4a", 0.1068, 0.0349, 0.3209], ["C", "4a", 0.031, 0.506, 0.9877], ["C", "4a", 0.2502, 0.4419, 0.0429], ["O", "4a", 0.0363, 0.5126, 0.899], ["O", "4a", 0.1577, 0.0528, 0.4641], ["O", "4a", 0.2056, 0.4084, 0.1403]], "relaxed_in": "r²SCAN+rVV10", "before_relaxation": {"source": "a measured one from the Crystallography Open Database", "space_group": "P2_12_12_1", "cell": {"a": 5.629, "b": 7.285, "c": 14.111}, "sites": [["N", "4a", 0.0429, 0.0287, 0.1807], ["N", "4a", 0.0733, 0.8432, 0.7918], ["H", "4a", 0.0392, 0.1423, 0.1576], ["H", "4a", 0.0427, 0.4237, 0.6976], ["H", "4a", 0.0529, 0.7457, 0.8289], ["H", "4a", 0.0702, 0.8085, 0.7314], ["H", "4a", 0.0964, 0.4744, 0.3296], ["H", "4a", 0.1312, 0.4803, 0.5337], ["H", "4a", 0.1574, 0.9653, 0.1521], ["H", "4a", 0.2173, 0.6823, 0.5182], ["Pt", "4a", 0.1073, 0.038, 0.3212], ["C", "4a", 0.0264, 0.5052, 0.9901], ["C", "4a", 0.2372, 0.4361, 0.0439], ["O", "4a", 0.0334, 0.5102, 0.9017], ["O", "4a", 0.1557, 0.0553, 0.4623], ["O", "4a", 0.2005, 0.417, 0.1425]]}}, "notes_on_the_results": {"notes": ["DFT reaches this structure both by itself and after a learned potential has taken the relaxation's first steps. No distortion of lower symmetry was looked for, except any that an order of spins or orbitals brings, so the crystal may be unstable against one.", "The strongest bonds, judged by their lengths, form separate PtC₂O₃N₂H₈ groups, and the shortest contact between those is H–O at 1.81 Å. Between atoms other than H it is N–O at 2.82 Å.", "The relaxed crystal is itself among the listed phases, and the Materials Project or the COD lists a sample in its space group.", "No moments survive from a start with parallel spins.", "The band gap is indirect, from the zone-boundary point k = (0.5, 0, 0) to a point near k = (0.22, 0, 0). The least direct gap lies at a point near k = (0.39, 0.06, 0). Here k is in the reciprocal axes of the conventional cell."]}, "run_times": {"relaxation_and_ground_state": ["The learned potential PET-MAD, first guess at the structure, which DFT may not use (64 atoms): 34 s on 4 vCPUs (AMD EPYC).", "r²SCAN+rVV10 single point, 2 runs (64 atoms, spin-polarised): 10 s (16 k-points) and 22 s (18 k-points) on 16 vCPUs.", "r²SCAN+rVV10 single point (64 atoms, 12 k-points): 31 s on 4 vCPUs (Intel Xeon).", "r²SCAN+rVV10 relaxation, 4 runs (64 atoms): from 10 s (12 k-points, 6 steps) to 80 s (16 k-points, 12 steps) on 16 vCPUs, summing to 2.8 min.", "r²SCAN+rVV10 single point with band energies, 3 runs (64 atoms, 16 k-points): from 20 s (bands at 7 k-points) to 44 s (bands at 44 k-points) on 16 vCPUs (Intel Xeon), summing to 92 s.", "r²SCAN+rVV10+SOC single point with band energies, 2 runs (64 atoms, 12 k-points): 48 s (bands at 14 k-points) and 69 s (with a search for the band edges over many further k-points) on 16 vCPUs (Intel Xeon).", "Together these used 1.9 vCPU-hours."]}}